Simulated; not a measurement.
{"material": "amorphous SiO₂/largely crystalline HfO₂ with an oxide layer of Te, at 10.9×10¹⁴ cations/cm²", "family": "thinner and thicker dipole layers between amorphous silica and largely crystalline hafnia", "design": {"dopant": "Te", "codopant": null, "share": 50, "cations": 12}, "added_cations_1e14_per_cm2": {"Te": 10.88}, "method": "Learned potentials made this structure. NEP89 quenched the two films, and PET-MAD relaxed them, and then, with every mass set to 25 u, melted the middle of the stack at 5000 K, held it at 3200 K for 4.5 ps, cooled it to 1400 K in 9 ps and then to 100 K, and relaxed it. r²SCAN at 500 eV (PAW, Γ point, dipole correction) then relaxed it for up to 12 steps, towards 0.12 eV/Å. Atoms tagged 0 stayed where the potentials put them, and those tagged 2 moved as one body. The undoped stacks' and crystalline oxides' values were calculated beforehand in the DFT code, with the same PAW files. A threshold shift is the vacuum step of a blank, which is the same stack with a layer of HfO₂, less this stack's. The blank's layer has as many cations as this one. What HSE06 adds to the blank is taken from a blank with eight. No cell was tested for whether bonds still join the silica to the hafnia.", "check_against_measurements": "At this dose the method failed its check. With La, Al and Y, mean shifts from the blank were 0.37 V off, where predicting no shift gives 0.29, though the three came out in the measured order. From the stack with no layer, which wasn't the check's zero, they were 0.20 V off. The measured values were interpolated or scaled from other doses, and the other elements and quantities are unchecked at this one. No measured shift was compared for Te.", "limits": "There is no silicon channel, gate metal or fixed charge, and the layer was put at the interface by hand. The potentials have no explicit long-range electrostatics. PET-MAD's energies favour large dipoles more than r²SCAN's do, so it probably exaggerates differences between layers. The slab's free faces can set its gap. The melt's height is fixed by an assumed volume for each oxide, which the added thickness mostly repeats.", "note": "This is one small glass. Its step scatters from glass to glass by 0.6 to 1.2 V, depending on the layer, so only the mean of many is a prediction. A state's shares are as the DFT code divides it among the atoms, and another division would give other shares.", "zero_of_the_shifts": "The blank only adds HfO₂ to HfO₂, which should shift nothing, yet its vacuum step lies 0.41 ± 0.05 V from that of the stack with no layer, for an unknown cause. So the zero of these shifts is unsure by about that much, and those from the blank were mostly more negative than the measured ones.", "threshold_shift_of_all_cells_V": {"mean": -0.941, "standard_error": 0.08, "cells": 128, "mean_from_the_stack_with_no_layer": -0.531}, "r2SCAN": {"vacuum_step_hafnia_less_silica_eV": -2.009, "slab_gap_eV": 3.16, "highest_filled_state_shares": {"O": 0.95, "Si": 0.05, "Hf": 0.0, "Te": 0.0}, "lowest_empty_state_shares": {"O": 0.46, "Si": 0.02, "Hf": 0.02, "Te": 0.5}, "threshold_shift_V": 0.017, "largest_force_left_eV_per_angstrom": 0.274, "dopants": {"Te": {"effective_coordination_number": 3.17, "oxygen_bond_angstrom": 1.916, "share_of_its_oxygens_on_Si": 0.26, "share_of_its_oxygens_on_Hf": 0.44}}, "Si_O_Si_bridges": 44, "oxygens_on_one_Si": 9, "O_O_bonds": 0}, "structure_from_the_learned_potentials": {"cell_angstrom": [10.5, 10.5, 32.0], "elements": "O O Si O Si Si Si O O O O Si O O O O O O O Si O Si O Si O Si Si O O Si O Si O O O O O Si O O Si O Si Si O O Si O O O O Si Si O O O Si O Si O O O O O O O O Si O Si Si O Hf O O Hf O Hf O O Hf O Hf O O O O O Hf Hf O O Hf O O O O Hf O O Hf O O O O O O O Hf Hf O O O O Hf O Hf O Hf Hf O O Hf Hf Hf O O Hf O O Hf O Hf O O O O Hf O Hf O O O O Te Te O O Te O Te O Te Te O Te O O O Te O O O Te O O O O Te O O Te Te O O O O O O O", "tags": "011100011011011010010101011011011011110001000101111110110001100010011101221111111222212112211211212112111122122121222221122211212222211122112121111111111111111111111111111111111111", "positions_angstrom": [[1.367, 3.552, 9.066], [9.56, 6.015, 12.719], [7.026, 4.622, 9.565], [4.352, 4.565, 12.687], [2.68, 0.043, 7.271], [1.785, 3.06, 7.57], [7.221, 2.867, 5.955], [4.784, 10.151, 12.524], [8.816, 9.107, 10.938], [1.906, 1.447, 7.503], [6.211, 8.844, 11.202], [4.695, 8.563, 11.968], [5.672, 4.278, 8.658], [8.899, 4.139, 14.394], [2.458, 3.752, 14.306], [3.459, 10.0, 8.617], [7.42, 9.472, 15.886], [0.466, 3.497, 6.645], [2.461, 7.602, 8.597], [1.642, 10.384, 14.982], [6.526, 1.433, 5.554], [2.421, 7.645, 14.113], [8.234, 2.994, 7.307], [7.363, 9.775, 10.629], [9.153, 5.465, 6.577], [4.731, 5.492, 11.41], [6.057, 10.351, 15.994], [6.089, 9.77, 6.788], [4.136, 2.065, 13.082], [4.41, 0.628, 13.691], [8.081, 5.749, 8.896], [10.413, 9.162, 10.852], [2.306, 3.232, 11.631], [5.876, 3.805, 6.168], [0.644, 0.894, 14.157], [0.516, 7.838, 11.521], [6.227, 5.215, 10.837], [2.044, 4.308, 10.42], [10.291, 7.312, 7.89], [7.688, 7.738, 7.366], [4.943, 3.433, 7.479], [7.792, 7.972, 13.474], [8.811, 6.591, 7.698], [9.366, 3.856, 6.425], [3.839, 0.305, 6.124], [3.629, 8.558, 10.725], [5.399, 0.698, 6.52], [3.482, 5.154, 10.332], [0.911, 5.322, 10.993], [7.032, 2.933, 12.728], [1.355, 8.835, 14.568], [0.528, 6.375, 12.152], [7.918, 2.297, 11.501], [5.242, 8.067, 8.578], [7.864, 3.353, 10.243], [7.366, 0.846, 11.076], [3.756, 8.474, 9.149], [8.5, 3.417, 5.036], [6.584, 8.789, 7.955], [3.147, 0.331, 14.679], [3.587, 8.32, 13.314], [1.533, 9.385, 6.975], [3.312, 3.668, 7.268], [7.314, 9.8, 9.004], [5.718, 0.743, 14.69], [0.505, 9.265, 9.368], [5.182, 1.82, 7.71], [10.072, 0.717, 12.908], [8.822, 10.409, 13.598], [3.281, 3.397, 12.936], [1.046, 8.33, 8.153], [0.388, 10.415, 11.771], [8.35, 9.628, 25.43], [4.852, 0.563, 26.957], [8.37, 5.031, 19.37], [1.488, 0.149, 21.596], [3.12, 9.304, 21.352], [4.678, 5.257, 21.386], [8.507, 9.407, 23.182], [4.829, 9.294, 23.327], [10.128, 2.752, 22.877], [10.097, 5.496, 25.149], [1.345, 4.377, 25.434], [3.1, 0.24, 25.146], [3.098, 5.487, 25.139], [1.311, 6.775, 23.057], [10.1, 0.245, 25.138], [6.595, 4.305, 21.393], [1.386, 5.288, 21.531], [6.6, 6.963, 26.531], [1.348, 0.562, 26.958], [6.34, 9.233, 21.316], [4.782, 0.133, 21.669], [1.345, 3.004, 26.908], [4.875, 6.744, 22.941], [10.097, 4.088, 21.379], [4.845, 3.005, 26.912], [8.434, 5.261, 21.357], [3.097, 2.961, 24.952], [6.24, 1.631, 21.101], [6.518, 2.846, 22.823], [8.347, 5.816, 26.964], [1.584, 8.258, 18.58], [1.344, 1.563, 23.096], [3.035, 6.548, 21.231], [1.331, 9.328, 23.251], [10.098, 8.219, 24.951], [6.599, 8.217, 24.948], [6.474, 7.906, 22.819], [10.099, 6.966, 26.536], [4.849, 5.814, 26.953], [7.9, 1.248, 19.205], [10.1, 2.969, 24.95], [8.357, 4.065, 23.263], [3.1, 6.96, 26.527], [3.099, 8.213, 24.943], [10.1, 1.712, 26.532], [6.601, 0.244, 25.14], [6.6, 1.71, 26.536], [3.117, 2.666, 22.904], [8.241, 1.555, 22.904], [8.35, 0.562, 26.958], [1.349, 9.627, 25.43], [3.099, 1.71, 26.536], [10.16, 7.905, 22.777], [4.831, 4.091, 23.253], [8.348, 8.257, 26.904], [3.085, 7.9, 22.802], [4.848, 8.255, 26.901], [8.351, 3.004, 26.906], [4.848, 4.372, 25.433], [6.6, 5.492, 25.142], [8.349, 4.379, 25.436], [10.305, 9.237, 21.181], [3.137, 1.324, 21.364], [8.273, 6.854, 22.693], [1.351, 8.256, 26.902], [4.85, 9.626, 25.43], [4.895, 1.539, 23.184], [10.17, 8.085, 19.332], [1.351, 5.815, 26.96], [10.137, 1.238, 21.344], [6.594, 2.965, 24.955], [9.131, 1.514, 16.512], [8.821, 8.825, 14.769], [4.88, 7.287, 16.15], [1.588, 6.456, 13.39], [9.785, 6.851, 17.827], [7.978, 5.842, 13.765], [1.3, 4.088, 23.302], [9.639, 1.169, 18.223], [4.361, 4.819, 19.336], [8.474, 5.557, 17.535], [8.524, 0.131, 21.594], [8.452, 6.612, 15.456], [1.483, 3.288, 15.908], [2.875, 3.419, 17.298], [10.28, 6.667, 20.991], [1.43, 0.013, 16.623], [6.002, 1.7, 19.038], [6.147, 6.723, 20.714], [9.418, 2.037, 12.202], [3.062, 7.072, 15.541], [2.518, 9.826, 18.179], [4.385, 7.371, 17.916], [8.233, 8.018, 19.9], [6.1, 0.839, 17.233], [1.562, 0.338, 19.415], [7.512, 2.814, 14.638], [6.949, 6.763, 17.794], [9.603, 9.784, 18.327], [2.847, 5.194, 18.265], [6.457, 8.003, 19.346], [4.944, 0.209, 19.498], [4.978, 6.92, 12.053], [3.039, 4.014, 21.45], [4.876, 9.211, 16.08], [1.448, 4.909, 19.463], [6.366, 4.08, 15.302], [0.723, 4.866, 16.357]]}, "structure_after_r2SCAN": {"cell_angstrom": [10.5, 10.5, 32.0], "elements": "O O Si O Si Si Si O O O O Si O O O O O O O Si O Si O Si O Si Si O O Si O Si O O O O O Si O O Si O Si Si O O Si O O O O Si Si O O O Si O Si O O O O O O O O Si O Si Si O Hf O O Hf O Hf O O Hf O Hf O O O O O Hf Hf O O Hf O O O O Hf O O Hf O O O O O O O Hf Hf O O O O Hf O Hf O Hf Hf O O Hf Hf Hf O O Hf O O Hf O Hf O O O O Hf O Hf O O O O Te Te O O Te O Te O Te Te O Te O O O Te O O O Te O O O O Te O O Te Te O O O O O O O", "tags": "011100011011011010010101011011011011110001000101111110110001100010011101221111111222212112211211212112111122122121222221122211212222211122112121111111111111111111111111111111111111", "positions_angstrom": [[1.367, 3.552, 9.066], [10.087, 5.857, 13.127], [7.035, 4.625, 9.548], [4.327, 4.744, 12.663], [2.68, 0.043, 7.271], [1.785, 3.06, 7.57], [7.221, 2.867, 5.955], [4.226, 10.346, 12.217], [8.784, 9.176, 10.909], [1.906, 1.447, 7.503], [6.196, 9.138, 11.396], [4.669, 8.692, 11.9], [5.672, 4.278, 8.658], [8.848, 4.042, 14.467], [2.414, 3.888, 14.252], [3.459, 10.0, 8.617], [7.322, 9.304, 15.691], [0.466, 3.497, 6.645], [2.461, 7.602, 8.597], [1.715, 10.405, 14.845], [6.526, 1.433, 5.554], [2.709, 7.727, 14.0], [8.234, 2.994, 7.307], [7.367, 9.886, 10.624], [9.153, 5.465, 6.577], [4.747, 5.554, 11.316], [6.022, 10.296, 15.784], [6.089, 9.77, 6.788], [4.257, 2.267, 13.226], [4.341, 0.7, 13.534], [8.081, 5.749, 8.896], [10.378, 9.184, 10.834], [2.368, 3.273, 11.621], [5.876, 3.805, 6.168], [0.694, 0.907, 14.059], [0.36, 7.839, 11.55], [6.249, 5.158, 10.844], [2.09, 4.315, 10.378], [10.291, 7.312, 7.89], [7.688, 7.738, 7.366], [4.943, 3.433, 7.479], [8.228, 7.934, 13.335], [8.811, 6.591, 7.698], [9.366, 3.856, 6.425], [3.839, 0.305, 6.124], [3.536, 8.569, 10.712], [5.399, 0.698, 6.52], [3.527, 5.132, 10.238], [0.982, 5.377, 10.913], [7.047, 3.035, 12.644], [1.588, 8.902, 14.243], [0.746, 6.41, 12.124], [7.974, 2.386, 11.46], [5.242, 8.067, 8.578], [7.956, 3.412, 10.196], [7.409, 0.959, 11.004], [3.756, 8.474, 9.149], [8.5, 3.417, 5.036], [6.584, 8.789, 7.955], [3.198, 0.486, 14.703], [4.097, 8.331, 13.492], [1.533, 9.385, 6.975], [3.312, 3.668, 7.268], [7.314, 9.8, 9.004], [5.76, 0.433, 14.322], [0.505, 9.265, 9.368], [5.182, 1.82, 7.71], [10.089, 0.766, 12.848], [8.843, 10.456, 13.552], [3.319, 3.528, 12.929], [1.046, 8.33, 8.153], [0.378, 10.459, 11.701], [8.257, 9.487, 25.191], [4.759, 0.422, 26.719], [8.283, 4.877, 19.14], [1.399, 0.031, 21.368], [3.045, 9.194, 21.094], [4.59, 5.153, 21.153], [8.424, 9.293, 22.939], [4.729, 9.18, 23.079], [10.036, 2.625, 22.639], [10.005, 5.355, 24.91], [1.253, 4.236, 25.195], [3.007, 0.099, 24.907], [3.006, 5.346, 24.901], [1.229, 6.653, 22.84], [10.007, 0.104, 24.899], [6.512, 4.233, 21.169], [1.305, 5.165, 21.315], [6.507, 6.822, 26.292], [1.255, 0.421, 26.72], [6.289, 9.169, 21.107], [4.703, 0.032, 21.403], [1.253, 2.863, 26.67], [4.786, 6.625, 22.724], [10.016, 3.959, 21.146], [4.752, 2.864, 26.674], [8.372, 5.161, 21.103], [3.005, 2.82, 24.713], [6.179, 1.544, 20.84], [6.437, 2.745, 22.573], [8.254, 5.674, 26.726], [1.525, 8.133, 18.407], [1.262, 1.439, 22.864], [2.945, 6.441, 21.003], [1.258, 9.203, 23.021], [10.006, 8.077, 24.713], [6.506, 8.076, 24.709], [6.377, 7.791, 22.575], [10.007, 6.825, 26.298], [4.756, 5.673, 26.715], [7.812, 1.163, 18.904], [10.007, 2.828, 24.712], [8.274, 3.928, 23.022], [3.007, 6.819, 26.288], [3.006, 8.072, 24.704], [10.008, 1.571, 26.293], [6.508, 0.103, 24.902], [6.507, 1.569, 26.297], [3.035, 2.537, 22.665], [8.135, 1.412, 22.675], [8.258, 0.421, 26.719], [1.256, 9.486, 25.191], [3.007, 1.569, 26.298], [10.074, 7.772, 22.56], [4.748, 3.963, 23.017], [8.256, 8.116, 26.665], [3.001, 7.789, 22.561], [4.756, 8.114, 26.663], [8.258, 2.863, 26.667], [4.756, 4.231, 25.194], [6.507, 5.35, 24.903], [8.257, 4.238, 25.197], [10.241, 9.104, 20.976], [3.05, 1.212, 21.116], [8.174, 6.735, 22.471], [1.259, 8.115, 26.664], [4.758, 9.485, 25.191], [4.822, 1.413, 22.929], [10.112, 7.952, 19.156], [1.258, 5.674, 26.721], [10.039, 1.102, 21.131], [6.501, 2.824, 24.716], [9.056, 1.136, 16.191], [8.921, 8.926, 14.749], [4.933, 7.291, 16.05], [2.073, 6.595, 13.052], [9.757, 6.682, 17.708], [8.26, 5.859, 13.667], [1.201, 3.951, 23.071], [9.523, 0.98, 17.932], [4.268, 4.682, 19.125], [8.447, 5.435, 17.31], [8.423, 0.009, 21.364], [8.48, 6.595, 15.403], [1.388, 3.292, 15.754], [2.758, 3.368, 17.143], [10.197, 6.531, 20.796], [1.382, -0.15, 16.464], [5.936, 1.651, 18.781], [5.977, 6.676, 20.466], [9.448, 2.105, 12.184], [3.093, 7.145, 15.494], [2.45, 9.698, 18.027], [4.444, 7.239, 17.828], [8.171, 7.767, 19.769], [6.057, 0.963, 16.877], [1.43, 0.198, 19.205], [7.285, 2.945, 14.573], [6.942, 6.661, 17.602], [9.455, 9.615, 18.152], [2.778, 5.143, 18.077], [6.432, 7.895, 19.093], [4.913, 0.14, 19.208], [5.016, 7.042, 11.741], [2.955, 3.906, 21.239], [4.857, 9.209, 16.179], [1.378, 4.841, 19.255], [6.259, 4.362, 15.09], [0.623, 4.843, 16.254]]}, "run_times": ["melt and quench of 2 cells with the learned potential PET-MAD, 64 runs (180 atoms): 2,871 to 10,060 s each on 4 vCPUs (AMD EPYC, Intel Xeon).", "r²SCAN relaxation, 128 runs (180 atoms): 181 to 1,734 s each on 16 vCPUs (AMD EPYC, Intel Xeon).", "HSE06 single point, 4 runs (180 atoms): 1,315 to 2,470 s each on 16 vCPUs (Intel Xeon)."]}